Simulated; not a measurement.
{"formula": "K7Nb(SO4)6", "space_group": "R-3", "property": "effective masses", "method": {"name": "r²SCAN without spin–orbit coupling or phonons, as the bare bands' conductivity masses, averaged over each edge's carriers at 300 K", "program": "The DFT code and BoltzTraP2 26.3.1"}, "notes": ["A carrier's mass is the harmonic mean over directions.", "The distance to the next band is the least at one k-point, among the states within 0.1 eV of the edge.", "A density-of-states mass gives the effective density of states at 300 K, and can lie under the conductivity mass where a band isn't parabolic.", "Values are capped at 50 mₑ. A heavier mass is only rough, and the interpolation's noise can make it far too light.", "Coordinates of k are in the reciprocal axes of the conventional cell.", "The remaining notes are on the crystal's structure and ground state.", "In a wide-gap oxide of Ti, V, Nb, Ta, Mo or W, the gap in r²SCAN is typically 0 to 15% below the measured edge of absorption, by our tests."], "caution": "Some of these results are doubtful; see the notes after them.", "structure": {"cell": {"a": 15.263, "c": 9.234}, "sites": [["K", "3a", 0, 0, 0], ["K", "18f", 0.0497, 0.447, 0.7814], ["Nb", "3b", 0, 0, 0.5], ["S", "18f", 0.0333, 0.1914, 0.7249], ["O", "18f", -0.0042, 0.7385, 0.3347], ["O", "18f", 0.0114, 0.8473, 0.1325], ["O", "18f", 0.0149, 0.9026, 0.3775], ["O", "18f", 0.0887, 0.8579, 0.7235]], "relaxed_in": "r²SCAN", "starting_structure": "a measured one from the Crystallography Open Database"}, "values": {"electron_mass_mₑ": "over 50", "electron_masses_by_direction_mₑ": {"in the ab plane": "over 50", "along c": "over 50"}, "electron_density_of_states_mass_mₑ": 29, "effective_density_of_conduction_states_at_300_K_per_cm3": 4e+21, "conduction_bottom_at": "zone-boundary point k = (0, 1, 0.5)", "distance_to_the_next_conduction_band_eV": 0.0, "hole_mass_mₑ": "over 50", "hole_masses_by_direction_mₑ": {"in the ab plane": "over 50", "along c": "over 50"}, "hole_density_of_states_mass_mₑ": 34, "effective_density_of_valence_states_at_300_K_per_cm3": 4.9e+21, "valence_top_at": "zone-boundary point k = (0.5, 0.5, 0)", "distance_to_the_next_valence_band_eV": 0.0}, "ground_state": {"method": "r²SCAN", "program": "dft", "energy_above_hull_meV_per_atom": 0, "magnetic_order": "none"}, "notes_on_the_results": {"notes": ["The conduction band comes within 0.02 eV of its bottom at the zone-boundary point k = (0.5, 0.5, 0) too.", "Electrons, whose edge lies at the zone-boundary point k = (0, 1, 0.5): 320 mₑ in the ab plane and 400 along c, with a harmonic mean of 350. Their band comes within 0.02 eV of that edge at the zone-boundary point k = (0.5, 0.5, 0), where the gap counts as direct. Their density-of-states mass, with all bands and valleys, is 29.2 mₑ. Two bands meet at the edge.", "Holes, whose edge lies at the zone-boundary point k = (0.5, 0.5, 0): 89 mₑ in the ab plane and 130 along c, with a harmonic mean of 99. Their density-of-states mass, with all bands and valleys, is 33.8 mₑ. At the edge's own wavevector, the next band lies 0.02 eV lower. Among the states within 0.1 eV of the edge, that vertical distance falls to zero.", "The interpolation failed our checks on a uniform k-mesh of 112 points, so these masses are from one of 256, with any finer points near the band edges.", "A check of the slopes at some points suggests that the interpolation makes the holes about 12% too heavy."], "on_the_method": {"known_error": "We have no test on bands as narrow as its electrons' and holes', whose masses depend strongly on the functional, and whose real carriers often hop as small polarons."}}, "run_times": {"this_property": ["r²SCAN single point with band energies, 10 runs (38 atoms, 3×3×3 k-mesh): from 7 s (bands at 1 k-point) to 72 s (bands at 320 k-points) on 16 vCPUs (AMD EPYC), summing to 6.1 min.", "BoltzTraP2, band interpolation and Boltzmann transport, 2 runs (38 atoms, 17 bands): 5 s (22 irreducible k-points) and 5 s (212 irreducible k-points) on 4 vCPUs (Intel Xeon).", "Together these used 99 vCPU-minutes."]}}